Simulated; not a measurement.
{"material": "amorphous Ge₃₄Ti₃₄Ta₃₂ oxide", "family": "optical oxide films and glasses", "design": {"base": "Ta", "second": "Ge", "second_percent": 34, "third": "Ti", "third_percent": 34, "fourth": null, "fourth_percent": 0}, "nominal_atomic_percent": {"Ge": 10.76, "O": 68.35, "Ta": 10.13, "Ti": 10.76}, "method": "One cell of this glass, which learned potentials quenched from the melt and DFT then relaxed. One cell's values scatter about the glass's. Springs kept the hot anions from pairing. So fast a quench leaves more disorder than a real glass has, and the composition may really crystallise or unmix. VASP then calculated the cells in r²SCAN+rVV10 at one k-point, without spin. A cell counts as relaxed if no force is over 0.15 eV/Å. A learned potential proposes how the ions follow a strain or a field, and directions in which it slides are pinned. That can leave one cell's modulus a fifth too high. The moduli are Voigt's averages, an upper bound. Neighbours are counted within 1.32 times the cation's usual distance to its three nearest anions, and their means are over the cations. The mean bond length averages each kind of bond's median. The formation energy is from the elements' crystals and molecules, whose runs had their own cutoff and k-meshes, with no correction. The electrons' responses are plain r²SCAN's. The spectrum is of independent electrons on a finer mesh, with the empty bands raised by HSE06's shift. Tauc's line is fitted where α is 30,000 to 200,000 per cm, and no gap is given where it ends well below the cells' lowest transitions. The index is at 633 nm, from ε∞ in a finite field, with that spectrum's dispersion.", "check_against_measurements": {"summary": "Against measurements on dense films and bulk glasses of oxides and oxynitrides, this method's mean error, and its root-mean-square error in a change, were: density 1% low and 5% (45 cases); Young's modulus 18% low and 21% (29 cases); index 1% high and 3% (34 cases); dielectric constant κ 3% low and 37% (76 cases); Tauc gap 13% low and 23% (31 cases, and 1 with no value). Over amorphous materials of all sorts, they were 1% high and 2% for 50 bond lengths, and 1% high and 13% for 53 coordination numbers. No formation energy or thermal conductivity was compared.", "properties": {"density": {"bar": "met", "least_change_taken_as_resolved": "12%"}, "Young's modulus": {"bar": "missed, with an error in a change of 21% (23% among films), against a bar of 11% and 64% for predicting no change", "least_change_taken_as_resolved": "26%"}, "refractive index": {"bar": "missed, with an error in a change of 4.1% among films, against a bar of 3.5% and 19% for predicting no change", "least_change_taken_as_resolved": "7%"}, "dielectric constant κ": {"bar": "missed, with an error in a change of 37% (45% among films), against a bar of 15% and 90% for predicting no change", "least_change_taken_as_resolved": "57%"}, "Tauc gap": {"bar": "missed, with an error in a change of 23%, against a bar of 9% and 39% for predicting no change", "least_change_taken_as_resolved": "26%"}, "mean bond length": {"bar": "missed, with an error in a change of 2.7% among films, against a bar of 2% and 22% for predicting no change", "least_change_taken_as_resolved": "4%"}, "mean coordination number": {"bar": "missed, with an error in a change of 13% (15% among films), against a bar of 10% and 69% for predicting no change", "least_change_taken_as_resolved": "17%"}}}, "atoms_in_the_cell": {"Ge": 10, "O": 67, "Ta": 10, "Ti": 11}, "density_g_per_cm3": 5.057, "youngs_modulus_gpa": 65.831, "mean_coordination": 4.903, "mean_bond_length_angstrom": 1.864, "formation_energy_ev_per_atom": -2.7, "bulk_modulus_gpa": 46.176, "shear_modulus_gpa": 26.074, "failures": [], "structure_from_the_learned_potential": {"cubic_cell_side_angstrom": 11.062, "positions_angstrom": {"Ge": [[10.45, 5.437, 0.924], [9.19, 5.61, 4.649], [4.43, 1.017, 5.541], [0.167, 1.977, 4.339], [10.155, 5.666, 8.883], [7.559, 1.127, 8.944], [4.566, 3.419, 7.561], [0.956, 8.753, 5.9], [5.967, 5.849, 0.864], [3.243, 7.466, 4.295]], "O": [[8.259, 1.362, 7.335], [3.639, 1.281, 4.069], [9.098, 1.882, 9.786], [9.185, 9.448, 2.161], [5.04, 6.551, 8.065], [1.994, 8.731, 4.487], [3.941, 2.29, 8.75], [0.881, 2.542, 9.563], [1.021, 0.852, 3.304], [3.387, 6.924, 6.118], [0.521, 5.158, 8.003], [3.212, 10.418, 2.061], [4.144, 9.376, 8.55], [7.009, 9.04, 3.357], [10.661, 0.033, 0.072], [3.212, 3.785, 10.876], [8.455, 4.99, 3.165], [6.671, 8.129, 6.513], [8.111, 10.51, 5.03], [6.444, 8.25, 9.614], [10.91, 6.02, 10.431], [8.988, 8.685, 10.594], [10.905, 5.607, 4.495], [10.435, 3.212, 3.322], [2.578, 5.765, 4.091], [9.422, 3.992, 0.884], [4.676, 6.503, 10.962], [0.41, 8.934, 9.876], [2.508, 3.307, 2.641], [6.059, 0.433, 8.14], [8.675, 7.278, 4.388], [5.184, 4.807, 2.0], [5.063, 2.602, 6.012], [9.686, 6.856, 1.641], [2.551, 7.224, 8.802], [1.291, 3.182, 4.968], [6.682, 0.151, 2.023], [1.74, 9.444, 7.302], [10.537, 9.602, 5.78], [10.234, 1.277, 5.516], [3.479, 0.527, 6.893], [5.511, 10.763, 5.275], [9.016, 1.193, 2.878], [2.053, 1.491, 0.692], [0.855, 8.788, 1.441], [2.327, 0.118, 9.418], [7.344, 2.675, 1.252], [7.374, 2.901, 4.288], [0.814, 7.097, 6.433], [6.683, 2.45, 9.915], [3.231, 4.518, 7.361], [10.662, 0.285, 8.091], [0.807, 5.161, 1.855], [7.355, 0.097, 10.438], [3.189, 8.684, 10.731], [6.219, 3.978, 7.651], [3.432, 7.607, 2.518], [4.581, 2.012, 1.576], [4.961, 7.987, 4.703], [9.2, 7.014, 8.321], [4.699, 0.525, 10.529], [9.03, 4.368, 9.138], [6.832, 7.113, 1.663], [8.552, 4.753, 6.017], [5.965, 5.367, 5.372], [8.493, 9.821, 7.902], [7.081, 5.1, 10.838]], "Ta": [[2.697, 1.09, 2.452], [8.32, 7.745, 2.582], [8.478, 3.067, 2.769], [2.094, 6.07, 7.417], [6.209, 1.134, 0.508], [9.415, 10.997, 6.614], [4.313, 0.235, 8.626], [4.707, 7.681, 9.496], [2.019, 9.308, 9.13], [1.229, 4.607, 3.644]], "Ti": [[10.73, 1.144, 9.646], [2.503, 2.219, 10.181], [2.642, 8.791, 1.453], [10.481, 9.372, 0.404], [3.862, 3.672, 1.479], [8.108, 3.651, 10.495], [8.123, 10.721, 3.105], [8.242, 8.421, 9.009], [6.902, 3.923, 5.878], [6.481, 9.3, 5.108], [5.364, 6.863, 6.245]]}}, "structure_relaxed_by_dft": {"cubic_cell_side_angstrom": 11.072, "positions_angstrom": {"Ge": [[10.458, 5.449, 0.935], [9.225, 5.63, 4.664], [4.424, 1.022, 5.537], [0.154, 1.974, 4.341], [10.16, 5.666, 8.889], [7.553, 1.121, 8.958], [4.575, 3.421, 7.559], [0.958, 8.763, 5.899], [5.973, 5.864, 0.865], [3.253, 7.468, 4.297]], "O": [[8.26, 1.357, 7.344], [3.632, 1.278, 4.06], [9.093, 1.892, 9.804], [9.202, 9.466, 2.169], [5.038, 6.547, 8.069], [2.002, 8.74, 4.488], [3.941, 2.29, 8.752], [0.874, 2.552, 9.571], [1.004, 0.856, 3.286], [3.394, 6.938, 6.12], [0.521, 5.163, 8.015], [3.21, 10.421, 2.046], [4.144, 9.381, 8.554], [7.034, 9.05, 3.366], [10.659, 0.041, 0.086], [3.231, 3.799, 10.89], [8.484, 5.018, 3.172], [6.672, 8.142, 6.509], [8.12, 10.519, 5.045], [6.448, 8.254, 9.617], [10.912, 6.021, 10.441], [8.991, 8.695, 10.627], [10.942, 5.613, 4.502], [10.438, 3.224, 3.334], [2.609, 5.757, 4.091], [9.413, 4.006, 0.894], [4.674, 6.529, 10.99], [0.399, 8.946, 9.889], [2.498, 3.284, 2.632], [6.061, 0.432, 8.137], [8.714, 7.303, 4.407], [5.203, 4.805, 2.002], [5.052, 2.614, 6.0], [9.726, 6.885, 1.648], [2.552, 7.241, 8.793], [1.297, 3.167, 4.974], [6.7, 0.149, 2.03], [1.737, 9.461, 7.302], [10.541, 9.611, 5.793], [10.234, 1.283, 5.533], [3.479, 0.522, 6.891], [5.517, 10.785, 5.257], [9.026, 1.207, 2.906], [2.067, 1.489, 0.67], [0.858, 8.805, 1.45], [2.332, 0.116, 9.421], [7.352, 2.664, 1.25], [7.387, 2.93, 4.293], [0.81, 7.106, 6.441], [6.671, 2.448, 9.936], [3.236, 4.516, 7.366], [10.652, 0.28, 8.122], [0.809, 5.151, 1.86], [7.372, 0.085, 10.454], [3.187, 8.689, 10.73], [6.243, 3.955, 7.663], [3.44, 7.618, 2.515], [4.584, 2.001, 1.578], [4.972, 7.996, 4.702], [9.201, 7.022, 8.34], [4.708, 0.516, 10.53], [9.031, 4.367, 9.146], [6.858, 7.12, 1.657], [8.575, 4.773, 6.036], [5.986, 5.373, 5.391], [8.501, 9.812, 7.914], [7.076, 5.101, 10.844]], "Ta": [[2.688, 1.087, 2.441], [8.343, 7.75, 2.594], [8.49, 3.086, 2.765], [2.095, 6.075, 7.414], [6.217, 1.13, 0.51], [9.409, 11.0, 6.622], [4.311, 0.235, 8.634], [4.7, 7.692, 9.503], [2.008, 9.316, 9.135], [1.249, 4.595, 3.648]], "Ti": [[10.728, 1.153, 9.666], [2.502, 2.25, 10.181], [2.647, 8.794, 1.441], [10.491, 9.386, 0.418], [3.875, 3.667, 1.491], [8.106, 3.648, 10.505], [8.142, 10.736, 3.114], [8.249, 8.429, 9.04], [6.934, 3.932, 5.895], [6.473, 9.305, 5.104], [5.372, 6.867, 6.258]]}}, "run_times": ["melt and quench on the learned potential PET-MAD-S 1.6 (with VASP's single points, to correct its pressure), 6 runs (98 to 101 atoms): 8,065 to 34,703 s each on 4 vCPUs (AMD EPYC, Intel Xeon).", "r²SCAN+rVV10 relaxation in VASP, 6 runs (98 to 101 atoms): 588 to 3,492 s each on 16 vCPUs (AMD EPYC, Intel Xeon).", "r²SCAN response to a field in VASP, 4 runs (101 atoms): 2,905 to 4,115 s each on 16 vCPUs (AMD EPYC).", "r²SCAN+rVV10 force constants in VASP, 4 runs (101 atoms): 1,153 to 1,475 s each on 16 vCPUs (AMD EPYC, Intel Xeon).", "r²SCAN+rVV10 elastic constants in VASP, 5 runs (98 to 101 atoms): 2,024 to 2,938 s each on 16 vCPUs (AMD EPYC, Intel Xeon).", "HSE06 levels in VASP, 4 runs (101 atoms): 378 to 484 s each on 16 vCPUs (AMD EPYC, Intel Xeon).", "r²SCAN optical spectrum in VASP, 4 runs (101 atoms): 697 to 969 s each on 16 vCPUs (AMD EPYC, Intel Xeon).", "r²SCAN response to a field in VASP (again, by damped steps, as the Born charges had missed their sum rule), 2 runs (101 atoms): 2,538 to 3,798 s each on 16 vCPUs (AMD EPYC, Intel Xeon).", "r²SCAN+rVV10 elastic constants in VASP, with no result: 1,837 s on 16 vCPUs (Intel Xeon)."]}